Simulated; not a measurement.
{"formula": "Sr2UN3", "space_group": "Fddd", "property": "altermagnetism and spin splitting", "method": {"name": "r²SCAN", "program": "dft", "known_error": "Its classing of a given order agreed with a second analysis for all 137 antiferromagnets in our tests, so it is as sure as the calculated order and structure."}, "notes": ["The values leave out spin–orbit coupling.", "The remaining notes are on the crystal's structure and ground state.", "A partly filled 5f shell has several states in r²SCAN, and a calculation can end in one that is up to 0.1 eV per atom above the lowest, with another gap and another ranking of the magnetic orders. In our tests against measurement, r²SCAN bound U₂N₃ too strongly, by 0.12 to 0.15 eV per atom, though it had UN's formation energy right.", "The moments on uranium are the spins alone, without the orbital moment, which opposes the spin and is usually as large or larger. The real moments on uranium, and their order, may be quite different, or they may vanish.", "r²SCAN puts the filled 5f levels of uranium too high and the empty ones too low, so the real gap may be much wider than r²SCAN's.", "With spin–orbit coupling a gap in r²SCAN is usually too narrow, so it needn't be nearer the real one than the gap without.", "r²SCAN can choose the wrong magnetic order, or give one to a crystal that really has none."], "values": {"is_altermagnet": false, "largest_spin_moment_within_a_sphere_μB": 0.95, "best_other_order_less_best_altermagnet_meV_per_magnetic_atom": -9.4}, "structure": {"origin_choice": 2, "cell": {"a": 7.291, "b": 10.301, "c": 21.591}, "sites": [["Sr", "16g", 0.125, 0.125, 0.0428], ["Sr", "16g", 0.125, 0.125, 0.374], ["U", "16g", 0.125, 0.125, 0.5413], ["N", "16e", 0.4246, 0.125, 0.125], ["N", "32h", 0.1014, 0.3521, 0.7184]], "relaxed_in": "r²SCAN", "starting_structure": "a guess, made by putting other elements into another crystal's structure, and relaxing or resizing it with learned potentials"}, "ground_state": {"method": "r²SCAN", "program": "dft", "energy_above_hull_meV_per_atom": 0, "magnetic_order": "antiferromagnetic"}, "notes_on_the_results": {"notes": ["In the calculated order, spins are opposed in all of the U–U pairs at 3.62 Å. The real crystal's pattern can be another.", "It isn't an altermagnet, since an inversion takes one spin's atoms to the other's, which makes the two spins' bands the same at every k-point. Of the orders that were searched, the best altermagnet lies 9.4 meV per U higher. That compares the best order of each sort on the structure and k-points of the search's rougher runs, and so leaves out what each gains by relaxing."]}}